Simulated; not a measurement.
{"formula": "Na2ScCrS4", "space_group": "P2/m", "property": "effective masses", "method": {"name": "r²SCAN without spin–orbit coupling or phonons, as the bare bands' conductivity masses, averaged over each edge's carriers at 300 K", "program": "The DFT code and BoltzTraP2 26.3.1", "known_error": "We have no test on magnets, whose masses depend strongly on the functional."}, "notes": ["A carrier's mass is the harmonic mean over directions.", "The distance to the next band is the least at one k-point, among the states within 0.1 eV of the edge.", "The moments are held in their order, which a real crystal may have lost at 300 K. Another order, even of nearly the same energy, can halve or double a heavy mass.", "The remaining notes are on the crystal's structure and ground state.", "r²SCAN can choose the wrong magnetic order, or give one to a crystal that really has none."], "caution": "The crystal's structure or ground state is in some doubt; see the notes after the results.", "values": {"electron_mass_mₑ": 1.2, "electron_masses_by_direction_mₑ": {"along b": 0.73, "at 6° from the normal to the bc plane": 1.2, "at 6° from c": 3.0}, "electron_density_of_states_mass_mₑ": 1.9, "effective_density_of_conduction_states_at_300_K_per_cm3": 6.6e+19, "distance_to_the_next_conduction_band_of_its_spin_eV": 0.3, "hole_mass_mₑ": 1.3, "hole_masses_by_direction_mₑ": {"along a": 0.8, "along b": 1.1, "normal to the ab plane": 7.9}, "hole_density_of_states_mass_mₑ": 1.9, "effective_density_of_valence_states_at_300_K_per_cm3": 6.8e+19, "distance_to_the_next_valence_band_of_its_spin_eV": 0.0}, "structure": {"cell": {"a": 6.326, "b": 3.67, "c": 6.879, "beta": 108.04}, "sites": [["Na", "1a", 0, 0, 0], ["Na", "1e", 0.5, 0.5, 0], ["Sc", "1f", 0, 0.5, 0.5], ["Cr", "1g", 0.5, 0, 0.5], ["S", "2m", 0.2498, 0, 0.7141], ["S", "2n", 0.2775, 0.5, 0.2941]], "relaxed_in": "r²SCAN", "starting_structure": "a calculated one from the Alexandria database"}, "ground_state": {"method": "r²SCAN", "program": "dft", "energy_above_hull_meV_per_atom": 24, "magnetic_order": "antiferromagnetic"}, "notes_on_the_results": {"notes": ["The magnetic cell is twice as large as the crystal's primitive cell. That folds the bands, so the next band can be the same one, brought from another wavevector.", "The remaining notes are on the crystal's structure and ground state.", "Without a U, the gap in r²SCAN of a compound with moments on an open d shell can be several times too narrow."]}, "run_times": {"this_property": ["r²SCAN single point with band energies, 7 runs (16 atoms, 120 k-points, spin-polarised): from 12 s (bands at 1 k-point) to 1.9 min (bands at 264 k-points) on 16 vCPUs, summing to 5.4 min.", "BoltzTraP2, band interpolation and Boltzmann transport (16 atoms, 14 bands, 832 irreducible k-points): 31 s on 4 vCPUs (Intel Xeon).", "Together these used 88 vCPU-minutes."]}}